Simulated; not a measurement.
{"formula": "Np2Au3Al4Si2", "space_group": "Cmmm", "property": "Mössbauer parameters", "of": {"nucleus": "197Au"}, "method": {"name": "r²SCAN", "program": "dft", "known_error": "Those of linear gold(I) were 11 to 38% too small, and those of square-planar gold(III) up to 1.9 mm/s off, most of all where the measured one is near zero. These runs use the DFT code's usual PAW data, as the ground state did."}, "notes": ["The hyperfine field rests on the calculated magnetic order, leaves out its orbital and dipolar parts, which can be as large, and isn't given as a value. It has hardly been tested at this nucleus, and may be several times off.", "Spin–orbit coupling is left out, which can move the gradients at and beside Np and Au. In our tests it moved some heavy elements' by next to nothing, and Bi's in Bi₂Se₃ by over half.", "The gradients are those of the magnetic state, whose order, uneven filling of the orbitals or slight distortion can give a site a gradient or an asymmetry that the structure's symmetry forbids.", "The line was fitted to shifts from −1.47 to +2.45 mm/s, so one outside that range may be further off.", "The remaining notes are on the crystal's structure and ground state.", "A partly filled 5f shell has several states in r²SCAN, and a calculation can end in one that is up to 0.1 eV per atom above the lowest, with another gap and another ranking of the magnetic orders. In our tests, r²SCAN's volumes for metals with moments on uranium, plutonium or americium ran from 6% too small to 15% too large.", "The ground state's moments on neptunium are the spins alone, without the orbital moments that spin–orbit coupling brings. The real moments on neptunium, and their order, may be quite different, and in many such metals they vanish.", "DFT can miss strong correlation in the 5f bands of neptunium, so the real states at the Fermi level may be quite different.", "r²SCAN can give a metal moments that are too large, or that the real one lacks, and can choose the wrong order."], "caution": "The crystal's structure or ground state is in some doubt; see the notes after the results.", "values": {"sites": {"Au1": {"isomer_shift_mm_per_s": null, "quadrupole_splitting_mm_per_s": 1.12, "Vzz_1e21_V_per_m2": 10.5, "asymmetry": 0.14, "Vzz_axis": "along b", "contact_hyperfine_field_T": null}, "Au2": {"isomer_shift_mm_per_s": null, "quadrupole_splitting_mm_per_s": -0.6, "Vzz_1e21_V_per_m2": -5.52, "asymmetry": 0.33, "Vzz_axis": "towards a neighbouring Si", "contact_hyperfine_field_T": null}}}, "structure": {"cell": {"a": 4.237, "b": 23.865, "c": 4.234}, "sites": [["Np", "4i", 0, 0.1794, 0], ["Au", "2a", 0, 0, 0], ["Au", "4j", 0, 0.3764, 0.5], ["Al", "4i", 0, 0.4373, 0], ["Al", "4j", 0, 0.0628, 0.5], ["Si", "4j", 0, 0.2741, 0.5]], "relaxed_in": "r²SCAN", "starting_structure": "a guess, made by putting other elements into another crystal's structure, and relaxing or resizing it with learned potentials"}, "ground_state": {"method": "r²SCAN", "program": "dft", "energy_above_hull_meV_per_atom": 0, "magnetic_order": "ferromagnetic", "kind_of_order_is_decided_in_this_method": false}, "notes_on_the_results": {"notes": ["The parameters are for atoms at rest. Velocities are for the γ ray of 77.3 keV. The splitting has the sign of eQVzz, for the ground level's tabulated quadrupole moment Q of +547 mb (Stone, IAEA, INDC(NDS)-0833, 2021). A site's number counts its element's sites in the structure's order.", "At Au1 the isomer shift comes out as +5.78 mm/s.", "At Au1 the calculation gives a contact hyperfine field of −1.1 T, counted as positive along the crystal's net spin moment.", "At Au2 the isomer shift comes out as +5.12 mm/s.", "At Au2 the calculation gives a contact hyperfine field of −27.3 T, counted as positive along the crystal's net spin moment.", "By Löwdin's projections in the DFT code, Au1's d orbitals hold 9.50 electrons, and dxy + dx²−y² − (dxz + dyz)/2 − dz² is −0.01, with z along the axis of Vzz; Au2's d orbitals hold 9.50 electrons, and dxy + dx²−y² − (dxz + dyz)/2 − dz² is +0.02, with z along the axis of Vzz. These counts move charge from anions to cations, so they compare only between sites with like neighbours, and to about 0.03 electron. A positive imbalance makes Vzz more positive, but uneven p orbitals, which aren't counted, often outweigh it.", "The isomer shift is against a source in Pt, from the density at the nucleus by a straight line that is fitted to the measured shifts of 12 sites. It misses those by nearly a fifth of their range, so the shift isn't given as a value.", "The remaining notes are on the crystal's structure and ground state.", "The magnetic order is undecided, since an order that lay near or below parallel spins in rougher runs has no final run on this structure.", "Relaxing the crystal in its magnetic order failed or led to another order, so its structure is not its own minimum.", "A distortion to a lower symmetry strains the crystal by up to 0.3% and shifts atoms by up to 0.02 Å, which is averaged out in the structure that is given.", "We don't give the band gap with spin–orbit coupling, which is in doubt."]}, "run_times": {"this_property": ["r²SCAN single point with electric field gradients, 3 runs (22 atoms, 448 k-points, spin-polarised): 2.5 to 4.5 min each on 16 vCPUs (Intel Xeon), summing to 11 min.", "r²SCAN search for the lowest filling of the orbitals with electric field gradients (22 atoms, 448 k-points, spin-polarised): 14 min on 16 vCPUs (Intel Xeon).", "r²SCAN single point with electric field gradients on a coarser k-mesh as a check, 3 runs (22 atoms, 210 k-points, spin-polarised): 2.8 to 2.9 min each on 16 vCPUs (Intel Xeon), summing to 8.4 min.", "r²SCAN search for the lowest filling of the orbitals with electric field gradients on a coarser k-mesh as a check (22 atoms, 210 k-points, spin-polarised): 11 min on 16 vCPUs (Intel Xeon).", "r²SCAN single point (22 atoms, 210 k-points, spin-polarised): 6.9 min on 16 vCPUs (Intel Xeon).", "Together these used 14 vCPU-hours."]}}